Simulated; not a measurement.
{"formula": "CuCrF6", "space_group": "R-3", "property": "infrared spectrum", "method": {"name": "r²SCAN+U (U = 1 eV on Cr), from the harmonic vibrations at Γ and the Born charges, with those charges from Berry phases, and with the electronic permittivity in HSE06", "program": "dft", "known_error": "In our tests of r²SCAN on 200 measured infrared and Raman lines of 41 crystals, half of the frequencies were within 1.6% and nine in ten within 7%, soft ones worst, but no intensity was compared with a measurement; none of those tests was on a magnet."}, "notes": ["In our tests HSE06's electronic permittivity was 5% below the measured one in MnO, and 7 to 25% below PBEsol+U's in four oxides.", "By symmetry, the optical modes are 3Ag + 3Eg, seen in Raman spectra alone; and 4Au + 4Eu, seen in infrared spectra alone.", "Only a few kinds of bond are examined in naming a mode's motion, so it may also stretch others.", "The lines are at their harmonic, transverse frequencies. Stability away from Γ wasn't calculated. Intensities are areas, averaged over directions and for a mole of the formula as it's written. A relative one has the largest as 100, and is null where symmetry forbids the line. Brackets give the direction of the field that is absorbed. Only the main shares of the kinetic energy are given.", "The remaining notes are on the crystal's structure and ground state.", "r²SCAN+U can choose the wrong magnetic order, or give one to a crystal that really has none."], "caution": "The crystal's structure or ground state is in some doubt; see the notes after the results.", "values": {"infrared_active_lines": 8, "strongest_line_cm-1": 534, "its_intensity_km_per_mol": 1198, "total_intensity_km_per_mol": 2470, "highest_polar_longitudinal_frequency_cm-1": 604, "lines": [{"frequency_cm-1": 170, "symmetry": "Eg", "relative_intensity": null, "raman_active": true, "kinetic_energy": "F 100%"}, {"frequency_cm-1": 185, "symmetry": "Eu (⊥ c)", "relative_intensity": 5, "raman_active": false, "kinetic_energy": "F 94%"}, {"frequency_cm-1": 222, "symmetry": "Au (∥ c)", "relative_intensity": 16, "raman_active": false, "kinetic_energy": "F 66%, Cu 30%"}, {"frequency_cm-1": 267, "symmetry": "Eu (⊥ c)", "relative_intensity": 24, "raman_active": false, "kinetic_energy": "Cu 41%, F 31%, Cr 28%"}, {"frequency_cm-1": 272, "symmetry": "Ag", "relative_intensity": null, "raman_active": true, "kinetic_energy": "F 100%"}, {"frequency_cm-1": 276, "symmetry": "Au (∥ c)", "relative_intensity": 4, "raman_active": false, "kinetic_energy": "F 67%, Cr 25%"}, {"frequency_cm-1": 297, "symmetry": "Ag", "relative_intensity": null, "raman_active": true, "kinetic_energy": "F 100%"}, {"frequency_cm-1": 332, "symmetry": "Eg", "relative_intensity": null, "raman_active": true, "kinetic_energy": "F 100%"}, {"frequency_cm-1": 414, "symmetry": "Au (∥ c)", "relative_intensity": 2, "raman_active": false, "kinetic_energy": "F 44%, Cu 33%, Cr 24%", "motion": "stretches Cu–F"}, {"frequency_cm-1": 424, "symmetry": "Eu (⊥ c)", "relative_intensity": 4, "raman_active": false, "kinetic_energy": "F 50%, Cr 26%, Cu 24%", "motion": "stretches Cu–F"}, {"frequency_cm-1": 448, "symmetry": "Eg", "relative_intensity": null, "raman_active": true, "kinetic_energy": "F 100%", "motion": "stretches Cr–F and Cu–F"}, {"frequency_cm-1": 497, "symmetry": "Ag", "relative_intensity": null, "raman_active": true, "kinetic_energy": "F 100%", "motion": "stretches Cr–F and Cu–F"}, {"frequency_cm-1": 528, "symmetry": "Au (∥ c)", "relative_intensity": 52, "raman_active": false, "kinetic_energy": "F 74%, Cr 25%", "motion": "stretches Cr–F"}, {"frequency_cm-1": 534, "symmetry": "Eu (⊥ c)", "relative_intensity": 100, "raman_active": false, "kinetic_energy": "F 76%, Cr 22%", "motion": "stretches Cr–F"}]}, "structure": {"cell": {"a": 4.824, "c": 13.17}, "sites": [["Cu", "3a", 0, 0, 0], ["Cr", "3b", 0, 0, 0.5], ["F", "18f", 0.0034, 0.3616, 0.2492]], "relaxed_in": "r²SCAN+U (U = 1 eV on Cr)", "starting_structure": "a calculated one, made by putting other elements into a structure from the Materials Project or the Crystallography Open Database and relaxing it with the learned potential PET-OMat"}, "ground_state": {"method": "r²SCAN+U", "program": "dft", "energy_above_hull_meV_per_atom": 0, "magnetic_order": "ferrimagnetic"}, "notes_on_the_results": {"notes": ["The Born charges, as means over directions and each element's atoms, are 3.49 for Cu, 2.10 for Cr and −0.93 for F. A line's dipole needn't follow from the mean Born charges, since their principal values run from −2.05 to −0.31 for F.", "The remaining notes are on the crystal's structure and ground state.", "The crystal has moments on Cu, which has no U, and in our tests on such compounds the gap in r²SCAN+U was typically a third of HSE06's."]}, "run_times": {"this_property": ["r²SCAN+U finite-difference Γ-point phonons with their ground state (8 atoms, 448 k-points, spin-polarised): 1.9 min on 16 vCPUs (AMD EPYC).", "r²SCAN+U single point with Berry-phase polarisation (8 atoms, 8×8×8 k-mesh, spin-polarised): 16 s on 4 vCPUs (AMD EPYC).", "r²SCAN+U single point with Berry-phase polarisation, 8 runs (8 atoms, 8×8×8 k-mesh, spin-polarised): 18 to 21 s each on 16 vCPUs (AMD EPYC), summing to 2.6 min.", "HSE06 single point (8 atoms, 98 k-points, spin-polarised): 14 s on 16 vCPUs (AMD EPYC).", "HSE06 DFPT permittivity and Born charges with their ground state (8 atoms, 98 k-points, further k-points of its own for the field's response, spin-polarised): 2.6 min on 16 vCPUs (AMD EPYC).", "Together these used 2.0 vCPU-hours."]}}